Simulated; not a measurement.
{"material": "PdSn on β-Ga₂O₃(001)", "family": "contacts to zinc oxide and gallium oxide", "design": {"semiconductor": "beta-Ga2O3", "face": "(001)", "contact": "PdSn"}, "name": "PdSn on β-Ga₂O₃(001)", "semiconductor": "beta-Ga2O3", "semiconductor_face": "(001)", "contact": "PdSn", "contact_structure": "relaxed from COD 9008938", "contact_space_group": "Pnma", "spin": "none, so any magnetic order is left out", "terminating_element": null, "segregated_element": null, "method": "Periodic cells of alternating semiconductor and contact, each with two interfaces and its own orientation of the contact, which takes the strain. The learned potential PET-MAD chose each cell's endings and arrangement. The DFT code then relaxed all but the semiconductor's middle in r²SCAN (PAW, 480 eV). A barrier joins r²SCAN's Fermi level to the bulk's HSE06 band edges through the electrostatic potential in that middle. It and the interface energy are means of the cell's two interfaces. The interface energy is against the bulk semiconductor and the strained contact, whose strain energy is the learned potential's, at the chemical potentials given, which are in the middle of any range that is left free, and against the pure element for any added atoms. That with no reservoir has each cell at the potentials that favour it least, of those that the two crystals allow. A relaxation has settled once its forces are under 0.12 eV/Å and the next step promises under 0.03 eV, or once they are under 0.35 eV/Å and two steps have gained under 0.03 eV.", "check_against_measurements": {"summary": "This method failed its comparison with measurements on such contacts. Against published electron barriers of 28 contacts on ZnO and β-Ga₂O₃, it was 0.57 eV off (root mean square), and 0.28 eV too low on average. The difference between two contacts was 0.75 eV off, which is worse than the 0.25 eV of predicting none, as it makes barriers vary with the metal far more than measured ones do. Compounds and interface energies are unchecked. That comparison came before the search was made to favour stoichiometric faces, and a rerun of most of its cases was still worse than predicting none. The calculated gaps of ZnO and β-Ga₂O₃ are only 2.50 and 4.19 eV, against a measured 3.35 (as quoted in Allen's thesis, University of Canterbury, 2008) and 4.88 (as quoted by Mock et al., Physical Review B 96, 245205, 2017), so hole barriers are probably too low. So these values are this method's, and aren't known to be a real contact's.", "properties": {}}, "notes": ["every interface is clean and at 0 K; the search lets the outer 3 to 4 Å of each crystal mix, which for a reactive metal can take up most or all of the contact, as that may be only 11 Å thick", "the search is short and can miss the lowest arrangement, and the barriers have no image lowering or band bending", "the k-mesh is shifted to leave out the zone's centre, so states at a band's very edge aren't sampled; a negative barrier means that the Fermi level lies in the band, and its size is rough", "in choosing the cells, any more or less O than a stoichiometric face has was priced at whichever end of the semiconductor's range of chemical potentials favours it least"], "caution": "Some of these results are doubtful; see the notes after them.", "electron_barrier_eV": 1.37, "hole_barrier_eV": 2.81, "hse06_band_gap_eV": 4.19, "interface_energy_J_per_m2": 1.49, "interface_energy_with_no_reservoir_J_per_m2": 1.62, "values_are": "means over the cells", "cells_without_a_result": 0, "barrier_standard_error_eV": 0.14, "barrier_standard_error_is": "from the 0.27 eV by which such a contact's cells usually scatter", "chemical_potentials_against_the_elements_eV": {"Ga": -2.61, "O": -1.74, "Pd": -0.57, "Sn": -0.57}, "cells": [{"contact_face": "(010)", "contact_strains_percent": [-0.9, -5.1], "area_angstrom2": 74.5, "formula": "Ga64O96Pd32Sn32", "electron_barrier_eV": 1.22, "hole_barrier_eV": 2.97, "interface_energy_J_per_m2": 1.45, "k_mesh": [4, 2, 1], "largest_force_eV_per_angstrom": 0.095, "relaxation_settled": true, "thickest_mixed_layer_angstrom": 0.0, "contact_atoms": 64, "contact_atoms_over_3.6_angstrom_from_the_semiconductors": 48, "structure_from_the_learned_potential": {"lattice_angstrom": [[-6.077, 0.0, 0.0], [0.0, -12.256, 0.0], [-0.847, 5.765, 39.368]], "species": ["Sn", "Sn", "Sn", "Sn", "Pd", "Pd", "Pd", "Pd", "Pd", "Pd", "Pd", "Sn", "Sn", "Sn", "Sn", "Pd", "O", "O", "O", "O", "Ga", "Ga", "Ga", "Ga", "O", "O", "O", "O", "Ga", "Ga", "Ga", "Ga", "O", "O", "O", "O", "O", "O", "O", "O", "Ga", "Ga", "Ga", "Ga", "O", "O", "O", "O", "Ga", "Ga", "Ga", "Ga", "O", "O", "O", "O", "O", "O", "O", "O", "Ga", "Ga", "Ga", "Ga", "O", "O", "O", "O", "Ga", "Ga", "Ga", "Ga", "O", "O", "O", "O", "O", "O", "O", "O", "Ga", "Ga", "Ga", "Ga", "O", "O", "O", "O", "Ga", "Ga", "Ga", "Ga", "O", "O", "O", "O", "O", "O", "O", "O", "Ga", "Ga", "Ga", "Ga", "O", "O", "O", "O", "Ga", "Ga", "Ga", "Ga", "O", "O", "O", "O", "O", "O", "O", "O", "Ga", "Ga", "Ga", "Ga", "O", "O", "O", "O", "Ga", "Ga", "Ga", "Ga", "O", "O", "O", "O", "O", "O", "O", "O", "Ga", "Ga", "Ga", "Ga", "O", "O", "O", "O", "Ga", "Ga", "Ga", "Ga", "O", "O", "O", "O", "O", "O", "O", "O", "Ga", "Ga", "Ga", "Ga", "O", "O", "O", "O", "Ga", "Ga", "Ga", "Ga", "O", "O", "O", "O", "Pd", "Sn", "Sn", "Sn", "Sn", "Pd", "Pd", "Pd", "Pd", "Pd", "Pd", "Pd", "Sn", "Sn", "Sn", "Sn", "Sn", "Sn", "Sn", "Sn", "Pd", "Pd", "Pd", "Pd", "Sn", "Sn", "Sn", "Sn", "Pd", "Pd", "Pd", "Pd", "Sn", "Sn", "Sn", "Sn", "Pd", "Pd", "Pd", "Pd", "Sn", "Sn", "Sn", "Sn", "Pd", "Pd", "Pd", "Pd"], "cartesian_positions_angstrom": [[-5.997, -7.944, -14.672], [-3.002, -9.744, -14.602], [0.005, -1.843, -14.527], [-2.982, -3.571, -14.462], [-1.908, -6.163, -14.462], [-1.983, -0.047, -14.465], [-5.024, -11.531, -14.448], [-4.886, -5.434, -14.408], [-1.598, -8.488, -12.648], [-4.767, -9.183, -12.629], [-4.816, -3.032, -12.517], [-0.786, -10.984, -12.479], [-0.596, -4.957, -12.478], [-3.796, -0.6, -12.471], [-3.616, -6.802, -12.437], [-1.701, -2.347, -12.366], [-1.36, -11.996, -10.755], [-0.133, -5.919, -10.711], [-4.417, -12.061, -10.692], [-3.162, -5.9, -10.667], [-0.101, -2.717, -10.241], [-3.027, -2.769, -10.209], [-1.489, -8.86, -10.204], [-4.536, -8.89, -10.153], [-4.611, -3.706, -9.885], [-3.002, -9.864, -9.79], [-6.047, -9.883, -9.767], [-1.555, -3.783, -9.691], [-4.651, -5.619, -9.476], [-2.947, -11.757, -9.473], [-5.994, -11.79, -9.457], [-1.599, -5.68, -9.448], [-6.064, -1.419, -8.881], [-2.998, -1.416, -8.878], [-4.593, -7.538, -8.862], [-1.54, -7.552, -8.847], [-1.498, -11.637, -8.102], [-4.53, -11.639, -8.101], [-0.013, -5.507, -8.092], [-3.08, -5.51, -8.091], [-4.537, -1.284, -7.426], [-1.508, -1.285, -7.417], [-0.014, -7.409, -7.408], [-3.061, -7.406, -7.408], [-4.548, -3.188, -7.138], [-3.05, -9.311, -7.098], [-0.006, -9.311, -7.092], [-1.513, -3.176, -7.064], [-6.069, -4.163, -6.786], [-1.528, -10.295, -6.787], [-3.031, -4.17, -6.785], [-4.566, -10.302, -6.783], [-4.571, -7.046, -6.267], [-3.03, -0.919, -6.275], [-1.533, -7.041, -6.27], [0.016, -0.924, -6.279], [-4.559, -10.785, -5.026], [-3.04, -4.653, -5.026], [-1.521, -10.782, -5.03], [0.004, -4.651, -5.028], [-4.557, -7.505, -4.484], [-3.038, -1.377, -4.484], [-1.519, -7.505, -4.484], [0.0, -1.377, -4.484], [-4.557, -2.371, -4.196], [-3.038, -8.498, -4.196], [-1.519, -2.371, -4.196], [0.0, -8.498, -4.196], [-4.557, -4.28, -3.866], [-3.038, -10.408, -3.866], [-1.519, -4.28, -3.866], [0.0, -10.408, -3.866], [-4.557, -6.171, -3.178], [-3.038, -0.043, -3.178], [-1.519, -6.171, -3.178], [0.0, -0.043, -3.178], [-4.557, -10.242, -2.462], [-3.038, -4.115, -2.462], [-1.519, -10.242, -2.462], [0.0, -4.115, -2.462], [-4.557, -12.133, -1.775], [-3.038, -6.005, -1.775], [-1.519, -12.133, -1.775], [0.0, -6.005, -1.775], [-4.557, -1.787, -1.445], [-3.038, -7.915, -1.445], [-1.519, -1.787, -1.445], [0.0, -7.915, -1.445], [-4.557, -8.908, -1.156], [-3.038, -2.78, -1.156], [-1.519, -8.908, -1.156], [0.0, -2.78, -1.156], [-4.557, -5.652, -0.616], [-3.038, -11.78, -0.616], [-1.519, -5.652, -0.616], [0.0, -11.78, -0.616], [-4.557, -9.376, 0.616], [-3.038, -3.248, 0.616], [-1.519, -9.376, 0.616], [0.0, -3.248, 0.616], [-4.557, -6.119, 1.156], [-3.038, -12.247, 1.156], [-1.519, -6.119, 1.156], [0.0, -12.247, 1.156], [-4.557, -0.985, 1.445], [-3.038, -7.113, 1.445], [-1.519, -0.985, 1.445], [0.0, -7.113, 1.445], [-4.557, -2.894, 1.775], [-3.038, -9.022, 1.775], [-1.519, -2.894, 1.775], [0.0, -9.022, 1.775], [-4.557, -4.785, 2.462], [-3.038, -10.913, 2.462], [-1.519, -4.785, 2.462], [0.0, -10.913, 2.462], [-4.557, -8.857, 3.178], [-3.038, -2.729, 3.178], [-1.519, -8.857, 3.178], [0.0, -2.729, 3.178], [-4.557, -10.747, 3.866], [-3.038, -4.619, 3.866], [-1.519, -10.747, 3.866], [0.0, -4.619, 3.866], [-4.557, -0.401, 4.196], [-3.038, -6.529, 4.196], [-1.519, -0.401, 4.196], [0.0, -6.529, 4.196], [-4.557, -7.522, 4.484], [-3.038, -1.394, 4.484], [-1.519, -7.522, 4.484], [0.0, -1.394, 4.484], [-4.562, -4.247, 5.029], [-3.036, -10.372, 5.03], [-1.517, -4.246, 5.027], [0.002, -10.369, 5.026], [-4.575, -7.973, 6.28], [-3.025, -1.858, 6.27], [-1.528, -7.978, 6.275], [0.014, -1.852, 6.268], [-1.525, -4.73, 6.784], [-6.067, -10.852, 6.783], [-4.564, -4.737, 6.786], [-3.028, -10.859, 6.787], [-3.043, -5.724, 7.061], [-4.55, -11.844, 7.089], [-1.507, -11.844, 7.096], [-0.009, -5.712, 7.138], [-1.497, -1.493, 7.407], [-4.544, -1.49, 7.408], [-3.051, -7.614, 7.417], [-0.022, -7.616, 7.427], [-1.478, -3.389, 8.091], [-4.547, -3.392, 8.091], [-0.026, -9.516, 8.1], [-3.062, -9.517, 8.101], [-3.017, -1.347, 8.845], [-6.043, -1.361, 8.861], [-1.561, -7.481, 8.878], [-4.571, -7.48, 8.883], [-2.961, -3.22, 9.446], [-4.641, -9.366, 9.459], [-5.985, -3.282, 9.474], [-1.613, -9.397, 9.474], [-3.003, -5.118, 9.683], [-4.584, -11.275, 9.764], [-1.555, -11.291, 9.787], [-6.022, -5.195, 9.886], [-0.02, -0.006, 10.147], [-3.067, -0.039, 10.202], [-1.531, -6.128, 10.205], [-4.454, -6.181, 10.241], [-1.399, -3.0, 10.664], [-0.142, -9.098, 10.691], [-4.426, -2.976, 10.71], [-3.197, -9.158, 10.754], [-2.849, -6.535, 12.365], [-0.926, -2.087, 12.425], [-0.751, -8.283, 12.465], [-3.946, -3.925, 12.479], [-3.761, -10.163, 12.483], [-5.799, -5.852, 12.521], [-5.868, -11.954, 12.62], [-2.948, -0.402, 12.646], [-5.736, -3.448, 14.406], [-5.602, -9.61, 14.444], [-2.56, -8.841, 14.464], [-2.633, -2.717, 14.464], [-1.56, -5.312, 14.463], [-4.545, -7.045, 14.528], [-1.539, -11.402, 14.604], [-4.624, -0.938, 14.665], [-3.82, -10.078, 16.573], [-3.858, -3.968, 16.529], [-0.76, -8.361, 16.556], [-0.812, -2.245, 16.566], [-5.808, -11.861, 16.657], [-5.817, -5.754, 16.554], [-2.761, -0.434, 16.643], [-2.748, -6.566, 16.565], [-4.593, -0.92, 18.687], [-4.593, -7.022, 18.633], [-1.558, -11.376, 18.685], [-1.564, -5.297, 18.644], [-2.612, -8.808, 18.638], [-2.631, -2.719, 18.634], [-5.647, -9.597, 18.663], [-5.661, -3.501, 18.63], [-3.827, -10.079, 20.724], [-3.834, -4.0, 20.683], [-0.798, -8.354, 20.735], [-0.797, -2.2, 20.682], [-5.806, -11.877, 20.74], [-5.821, -5.781, 20.707], [-2.764, -0.402, 20.733], [-2.784, -6.568, 20.729], [-4.576, -0.874, 22.805], [-4.63, -7.017, 22.813], [-1.536, -11.404, 22.835], [-1.573, -5.297, 22.792], [-2.646, -8.808, 22.804], [-2.634, -2.687, 22.725], [-5.65, -9.622, 22.816], [-5.66, -3.515, 22.714]]}, "structure_relaxed_in_r2scan": {"lattice_angstrom": [[-6.077, 0.0, 0.0], [0.0, -12.256, 0.0], [-0.793, 5.815, 39.23]], "species": ["Sn", "Sn", "Sn", "Sn", "Pd", "Pd", "Pd", "Pd", "Pd", "Pd", "Pd", "Sn", "Sn", "Sn", "Sn", "Pd", "O", "O", "O", "O", "Ga", "Ga", "Ga", "Ga", "O", "O", "O", "O", "Ga", "Ga", "Ga", "Ga", "O", "O", "O", "O", "O", "O", "O", "O", "Ga", "Ga", "Ga", "Ga", "O", "O", "O", "O", "Ga", "Ga", "Ga", "Ga", "O", "O", "O", "O", "O", "O", "O", "O", "Ga", "Ga", "Ga", "Ga", "O", "O", "O", "O", "Ga", "Ga", "Ga", "Ga", "O", "O", "O", "O", "O", "O", "O", "O", "Ga", "Ga", "Ga", "Ga", "O", "O", "O", "O", "Ga", "Ga", "Ga", "Ga", "O", "O", "O", "O", "O", "O", "O", "O", "Ga", "Ga", "Ga", "Ga", "O", "O", "O", "O", "Ga", "Ga", "Ga", "Ga", "O", "O", "O", "O", "O", "O", "O", "O", "Ga", "Ga", "Ga", "Ga", "O", "O", "O", "O", "Ga", "Ga", "Ga", "Ga", "O", "O", "O", "O", "O", "O", "O", "O", "Ga", "Ga", "Ga", "Ga", "O", "O", "O", "O", "Ga", "Ga", "Ga", "Ga", "O", "O", "O", "O", "O", "O", "O", "O", "Ga", "Ga", "Ga", "Ga", "O", "O", "O", "O", "Ga", "Ga", "Ga", "Ga", "O", "O", "O", "O", "Pd", "Sn", "Sn", "Sn", "Sn", "Pd", "Pd", "Pd", "Pd", "Pd", "Pd", "Pd", "Sn", "Sn", "Sn", "Sn", "Sn", "Sn", "Sn", "Sn", "Pd", "Pd", "Pd", "Pd", "Sn", "Sn", "Sn", "Sn", "Pd", "Pd", "Pd", "Pd", "Sn", "Sn", "Sn", "Sn", "Pd", "Pd", "Pd", "Pd", "Sn", "Sn", "Sn", "Sn", "Pd", "Pd", "Pd", "Pd"], "cartesian_positions_angstrom": [[-6.046, -7.941, -14.674], [-3.059, -9.817, -14.598], [-0.031, -1.862, -14.515], [-3.009, -3.646, -14.479], [-1.948, -6.21, -14.453], [-2.038, -0.102, -14.46], [-5.073, -11.572, -14.409], [-4.91, -5.472, -14.411], [-1.664, -8.556, -12.666], [-4.827, -9.155, -12.629], [-4.839, -3.045, -12.513], [-0.83, -11.036, -12.5], [-0.602, -4.984, -12.503], [-3.807, -0.639, -12.454], [-3.632, -6.798, -12.429], [-1.748, -2.433, -12.416], [-1.336, -11.97, -10.724], [-0.146, -5.886, -10.697], [-4.38, -12.053, -10.68], [-3.178, -5.897, -10.656], [-0.102, -2.71, -10.251], [-3.041, -2.761, -10.213], [-1.452, -8.856, -10.209], [-4.497, -8.869, -10.158], [-4.618, -3.699, -9.833], [-2.973, -9.847, -9.768], [-6.005, -9.869, -9.764], [-1.564, -3.764, -9.675], [-4.661, -5.596, -9.473], [-2.918, -11.742, -9.473], [-5.96, -11.779, -9.464], [-1.609, -5.66, -9.45], [-6.052, -1.407, -8.864], [-2.988, -1.405, -8.849], [-4.586, -7.526, -8.842], [-1.533, -7.542, -8.834], [-1.483, -11.621, -8.087], [-4.519, -11.624, -8.088], [-0.012, -5.498, -8.074], [-3.073, -5.501, -8.073], [-4.526, -1.27, -7.436], [-1.498, -1.268, -7.428], [-0.013, -7.392, -7.418], [-3.059, -7.391, -7.417], [-4.539, -3.168, -7.092], [-3.05, -9.292, -7.066], [-0.007, -9.293, -7.065], [-1.504, -3.156, -7.033], [-6.062, -4.148, -6.788], [-1.528, -10.28, -6.79], [-3.021, -4.154, -6.787], [-4.566, -10.287, -6.787], [-4.57, -7.045, -6.256], [-3.022, -0.912, -6.26], [-1.531, -7.042, -6.259], [0.023, -0.92, -6.267], [-4.559, -10.765, -5.018], [-3.038, -4.637, -5.018], [-1.52, -10.763, -5.021], [0.005, -4.635, -5.02], [-4.557, -7.505, -4.484], [-3.038, -1.377, -4.484], [-1.519, -7.505, -4.484], [0.0, -1.377, -4.484], [-4.557, -2.371, -4.196], [-3.038, -8.498, -4.196], [-1.519, -2.371, -4.196], [0.0, -8.498, -4.196], [-4.557, -4.28, -3.866], [-3.038, -10.408, -3.866], [-1.519, -4.28, -3.866], [0.0, -10.408, -3.866], [-4.557, -6.171, -3.178], [-3.038, -0.043, -3.178], [-1.519, -6.171, -3.178], [0.0, -0.043, -3.178], [-4.557, -10.242, -2.462], [-3.038, -4.115, -2.462], [-1.519, -10.242, -2.462], [0.0, -4.115, -2.462], [-4.557, -12.133, -1.775], [-3.038, -6.005, -1.775], [-1.519, -12.133, -1.775], [0.0, -6.005, -1.775], [-4.557, -1.787, -1.445], [-3.038, -7.915, -1.445], [-1.519, -1.787, -1.445], [0.0, -7.915, -1.445], [-4.557, -8.908, -1.156], [-3.038, -2.78, -1.156], [-1.519, -8.908, -1.156], [0.0, -2.78, -1.156], [-4.557, -5.652, -0.616], [-3.038, -11.78, -0.616], [-1.519, -5.652, -0.616], [0.0, -11.78, -0.616], [-4.557, -9.376, 0.616], [-3.038, -3.248, 0.616], [-1.519, -9.376, 0.616], [0.0, -3.248, 0.616], [-4.557, -6.119, 1.156], [-3.038, -12.247, 1.156], [-1.519, -6.119, 1.156], [0.0, -12.247, 1.156], [-4.557, -0.985, 1.445], [-3.038, -7.113, 1.445], [-1.519, -0.985, 1.445], [0.0, -7.113, 1.445], [-4.557, -2.894, 1.775], [-3.038, -9.022, 1.775], [-1.519, -2.894, 1.775], [0.0, -9.022, 1.775], [-4.557, -4.785, 2.462], [-3.038, -10.913, 2.462], [-1.519, -4.785, 2.462], [0.0, -10.913, 2.462], [-4.557, -8.857, 3.178], [-3.038, -2.729, 3.178], [-1.519, -8.857, 3.178], [0.0, -2.729, 3.178], [-4.557, -10.747, 3.866], [-3.038, -4.619, 3.866], [-1.519, -10.747, 3.866], [0.0, -4.619, 3.866], [-4.557, -0.401, 4.196], [-3.038, -6.529, 4.196], [-1.519, -0.401, 4.196], [0.0, -6.529, 4.196], [-4.557, -7.522, 4.484], [-3.038, -1.394, 4.484], [-1.519, -7.522, 4.484], [0.0, -1.394, 4.484], [-4.562, -4.264, 5.021], [-3.037, -10.392, 5.022], [-1.52, -4.263, 5.019], [0.001, -10.39, 5.02], [-4.58, -7.978, 6.268], [-3.026, -1.856, 6.26], [-1.536, -7.986, 6.262], [0.012, -1.852, 6.257], [-1.537, -4.743, 6.789], [-6.068, -10.866, 6.79], [-4.573, -4.749, 6.791], [-3.03, -10.874, 6.792], [-3.054, -5.74, 7.037], [-4.551, -11.86, 7.068], [-1.508, -11.861, 7.069], [-0.019, -5.729, 7.095], [-1.498, -1.507, 7.42], [-4.545, -1.505, 7.42], [-3.06, -7.63, 7.43], [-0.032, -7.628, 7.438], [-1.485, -3.398, 8.078], [-4.547, -3.4, 8.078], [-0.039, -9.529, 8.092], [-3.076, -9.533, 8.09], [-3.026, -1.355, 8.838], [-6.048, -1.372, 8.846], [-1.57, -7.493, 8.853], [-4.583, -7.49, 8.867], [-2.95, -3.238, 9.455], [-4.675, -9.374, 9.469], [-5.975, -3.302, 9.478], [-1.641, -9.412, 9.477], [-2.996, -5.134, 9.68], [-4.63, -11.285, 9.77], [-1.585, -11.307, 9.774], [-6.019, -5.2, 9.838], [-0.06, -0.029, 10.164], [-3.106, -0.042, 10.214], [-1.52, -6.138, 10.218], [-4.458, -6.188, 10.256], [-1.382, -3.0, 10.66], [-0.18, -9.1, 10.686], [-4.414, -3.012, 10.702], [-3.224, -9.184, 10.731], [-2.818, -6.467, 12.422], [-0.935, -2.104, 12.437], [-0.759, -8.263, 12.461], [-3.966, -3.916, 12.509], [-3.736, -10.122, 12.505], [-5.804, -5.856, 12.522], [-5.818, -12.004, 12.638], [-2.906, -0.347, 12.673], [-5.734, -3.429, 14.421], [-5.571, -9.588, 14.417], [-2.529, -8.806, 14.469], [-2.621, -2.696, 14.463], [-1.558, -5.26, 14.492], [-4.536, -7.042, 14.524], [-1.51, -11.348, 14.611], [-4.599, -0.96, 14.686], [-3.802, -10.045, 16.56], [-3.844, -3.971, 16.529], [-0.742, -8.355, 16.555], [-0.806, -2.219, 16.57], [-5.785, -11.846, 16.616], [-5.808, -5.763, 16.528], [-2.747, -0.399, 16.614], [-2.733, -6.557, 16.554], [-4.581, -0.926, 18.603], [-4.582, -7.038, 18.561], [-1.529, -11.342, 18.601], [-1.539, -5.261, 18.562], [-2.58, -8.812, 18.645], [-2.604, -2.719, 18.628], [-5.613, -9.58, 18.645], [-5.629, -3.474, 18.618], [-3.826, -10.09, 20.682], [-3.836, -4.009, 20.645], [-0.783, -8.313, 20.683], [-0.784, -2.17, 20.642], [-5.812, -11.878, 20.627], [-5.829, -5.771, 20.599], [-2.761, -0.378, 20.617], [-2.785, -6.539, 20.599], [-4.557, -0.875, 22.674], [-4.622, -6.995, 22.688], [-1.519, -11.378, 22.712], [-1.562, -5.304, 22.682], [-2.631, -8.793, 22.689], [-2.616, -2.695, 22.632], [-5.631, -9.588, 22.716], [-5.656, -3.503, 22.63]]}}, {"contact_face": "(111)", "contact_strains_percent": [4.9, 0.8], "area_angstrom2": 55.9, "formula": "Ga48O72Pd18Sn20", "electron_barrier_eV": 1.65, "hole_barrier_eV": 2.53, "interface_energy_J_per_m2": 1.42, "k_mesh": [4, 4, 1], "largest_force_eV_per_angstrom": 0.115, "relaxation_settled": true, "thickest_mixed_layer_angstrom": 0.0, "contact_atoms": 38, "contact_atoms_over_3.6_angstrom_from_the_semiconductors": 26, "structure_from_the_learned_potential": {"lattice_angstrom": [[4.557, 6.128, 0.0], [-4.557, 6.128, 0.0], [1.6, -2.618, 36.951]], "species": ["Sn", "Sn", "Pd", "Pd", "Pd", "Pd", "Pd", "Sn", "Sn", "Sn", "Sn", "O", "O", "O", "Ga", "Ga", "Ga", "O", "O", "O", "Ga", "Ga", "Ga", "O", "O", "O", "O", "O", "O", "Ga", "Ga", "Ga", "O", "O", "O", "Ga", "Ga", "Ga", "O", "O", "O", "O", "O", "O", "Ga", "Ga", "Ga", "O", "O", "O", "Ga", "Ga", "Ga", "O", "O", "O", "O", "O", "O", "Ga", "Ga", "Ga", "O", "O", "O", "Ga", "Ga", "Ga", "O", "O", "O", "O", "O", "O", "Ga", "Ga", "Ga", "O", "O", "O", "Ga", "Ga", "Ga", "O", "O", "O", "O", "O", "O", "Ga", "Ga", "Ga", "O", "O", "O", "Ga", "Ga", "Ga", "O", "O", "O", "O", "O", "O", "Ga", "Ga", "Ga", "O", "O", "O", "Ga", "Ga", "Ga", "O", "O", "O", "O", "O", "O", "Ga", "Ga", "Ga", "O", "O", "O", "Ga", "Ga", "Ga", "O", "O", "O", "Sn", "Sn", "Sn", "Sn", "Pd", "Pd", "Pd", "Pd", "Pd", "Sn", "Sn", "Pd", "Sn", "Sn", "Pd", "Pd", "Sn", "Pd", "Sn", "Sn", "Pd", "Sn", "Pd", "Pd", "Sn", "Pd", "Sn"], "cartesian_positions_angstrom": [[-1.119, 10.044, -15.472], [-2.84, 6.613, -15.284], [1.589, 9.924, -15.314], [-0.2, 2.491, -14.3], [1.392, 5.35, -14.115], [-0.049, 9.74, -12.837], [-2.965, 6.502, -12.738], [-0.225, 6.999, -12.672], [-1.907, 3.969, -12.742], [3.496, 6.172, -12.667], [1.779, 3.153, -12.607], [-0.006, 6.313, -10.723], [3.042, 6.293, -10.698], [-3.028, 6.261, -10.624], [-0.017, 9.532, -10.307], [-1.532, 3.384, -10.132], [1.522, 3.317, -10.032], [1.499, 8.515, -9.892], [-0.037, 2.362, -9.821], [-1.476, 8.501, -9.75], [1.505, 6.613, -9.528], [-1.522, 6.588, -9.501], [0.018, 0.439, -9.493], [-0.012, 10.801, -8.876], [1.51, 4.719, -8.834], [-1.502, 4.701, -8.819], [3.033, 6.747, -8.123], [0.008, 6.746, -8.111], [-3.049, 6.742, -8.073], [3.04, 4.852, -7.425], [-3.042, 4.848, -7.42], [-0.0, 4.867, -7.393], [1.524, 9.07, -7.119], [0.004, 2.948, -7.096], [-1.531, 9.079, -7.073], [-0.003, 8.091, -6.808], [3.041, 8.075, -6.801], [-3.042, 8.075, -6.772], [-1.524, 5.218, -6.26], [-0.002, 11.335, -6.272], [1.524, 5.225, -6.262], [3.04, 7.609, -5.031], [0.0, 7.615, -5.036], [-3.041, 7.597, -5.014], [-1.519, 4.751, -4.484], [0.0, 10.878, -4.484], [1.519, 4.751, -4.484], [-1.519, 9.885, -4.196], [0.0, 3.757, -4.196], [1.519, 9.885, -4.196], [-1.519, 7.976, -3.866], [0.0, 1.848, -3.866], [1.519, 7.976, -3.866], [-1.519, 6.085, -3.178], [0.0, 12.213, -3.178], [1.519, 6.085, -3.178], [3.038, 8.141, -2.462], [0.0, 8.141, -2.462], [-3.038, 8.141, -2.462], [3.038, 6.251, -1.775], [0.0, 6.251, -1.775], [-3.038, 6.251, -1.775], [3.038, 4.341, -1.445], [0.0, 4.341, -1.445], [-3.038, 4.341, -1.445], [-1.519, 3.348, -1.156], [0.0, 9.476, -1.156], [1.519, 3.348, -1.156], [-1.519, 6.604, -0.616], [0.0, 0.476, -0.616], [1.519, 6.604, -0.616], [-1.519, 2.88, 0.616], [0.0, 9.008, 0.616], [1.519, 2.88, 0.616], [-1.519, 6.136, 1.156], [0.0, 0.008, 1.156], [1.519, 6.136, 1.156], [3.038, 5.143, 1.445], [0.0, 5.143, 1.445], [-3.038, 5.143, 1.445], [-1.519, 9.361, 1.775], [0.0, 3.233, 1.775], [1.519, 9.361, 1.775], [-1.519, 7.471, 2.462], [0.0, 1.343, 2.462], [1.519, 7.471, 2.462], [-1.519, 3.399, 3.178], [0.0, 9.527, 3.178], [1.519, 3.399, 3.178], [3.038, 7.636, 3.866], [0.0, 7.636, 3.866], [-3.038, 7.636, 3.866], [3.038, 5.727, 4.196], [0.0, 5.727, 4.196], [-3.038, 5.727, 4.196], [-1.519, 4.734, 4.484], [0.0, 10.861, 4.484], [1.519, 4.734, 4.484], [-1.52, 7.999, 5.036], [-0.001, 1.876, 5.031], [1.522, 8.016, 5.014], [-1.518, 4.279, 6.273], [0.004, 10.395, 6.261], [1.514, 4.261, 6.262], [1.524, 7.538, 6.772], [-0.001, 1.409, 6.8], [-1.515, 7.521, 6.808], [0.013, 6.533, 7.073], [3.035, 6.536, 7.094], [-3.043, 6.542, 7.117], [3.038, 4.618, 7.392], [-3.036, 4.635, 7.419], [-0.003, 4.632, 7.424], [1.527, 8.87, 8.072], [-1.527, 8.866, 8.109], [0.004, 2.738, 8.121], [-0.019, 10.912, 8.818], [1.526, 4.766, 8.833], [-1.508, 4.813, 8.877], [-1.539, 2.919, 9.491], [-0.002, 9.024, 9.502], [1.533, 2.872, 9.527], [-0.044, 7.11, 9.751], [3.075, 7.125, 9.818], [-3.018, 7.098, 9.888], [1.516, 6.17, 10.027], [0.012, 12.231, 10.129], [-1.504, 6.082, 10.304], [1.507, 9.353, 10.622], [-0.005, 3.189, 10.693], [-1.516, 9.3, 10.724], [1.269, 6.324, 12.604], [-0.454, 3.302, 12.662], [0.397, 11.645, 12.731], [-1.292, 8.606, 12.669], [1.446, 9.104, 12.735], [-1.465, 5.865, 12.83], [1.648, 4.13, 14.109], [3.237, 6.978, 14.307], [-3.113, 5.668, 15.299], [1.327, 8.976, 15.281], [0.578, 2.163, 15.68], [-1.28, 8.187, 15.83], [-0.404, 5.546, 15.472], [3.393, 4.875, 15.994], [1.524, 6.884, 16.927], [-1.376, 3.421, 17.18], [-3.22, 5.472, 18.009], [1.413, 2.12, 18.282], [-0.446, 8.163, 18.41], [0.528, 4.809, 18.533], [3.227, 4.725, 18.662], [3.304, 7.496, 18.934], [1.457, 9.552, 19.77], [-1.445, 6.092, 20.018], [1.249, 1.967, 20.955], [1.36, 4.789, 21.109], [-0.493, 10.816, 21.265]]}, "structure_relaxed_in_r2scan": {"lattice_angstrom": [[4.557, 6.128, 0.0], [-4.557, 6.128, 0.0], [1.567, -2.715, 37.015]], "species": ["Sn", "Sn", "Pd", "Pd", "Pd", "Pd", "Pd", "Sn", "Sn", "Sn", "Sn", "O", "O", "O", "Ga", "Ga", "Ga", "O", "O", "O", "Ga", "Ga", "Ga", "O", "O", "O", "O", "O", "O", "Ga", "Ga", "Ga", "O", "O", "O", "Ga", "Ga", "Ga", "O", "O", "O", "O", "O", "O", "Ga", "Ga", "Ga", "O", "O", "O", "Ga", "Ga", "Ga", "O", "O", "O", "O", "O", "O", "Ga", "Ga", "Ga", "O", "O", "O", "Ga", "Ga", "Ga", "O", "O", "O", "O", "O", "O", "Ga", "Ga", "Ga", "O", "O", "O", "Ga", "Ga", "Ga", "O", "O", "O", "O", "O", "O", "Ga", "Ga", "Ga", "O", "O", "O", "Ga", "Ga", "Ga", "O", "O", "O", "O", "O", "O", "Ga", "Ga", "Ga", "O", "O", "O", "Ga", "Ga", "Ga", "O", "O", "O", "O", "O", "O", "Ga", "Ga", "Ga", "O", "O", "O", "Ga", "Ga", "Ga", "O", "O", "O", "Sn", "Sn", "Sn", "Sn", "Pd", "Pd", "Pd", "Pd", "Pd", "Sn", "Sn", "Pd", "Sn", "Sn", "Pd", "Pd", "Sn", "Pd", "Sn", "Sn", "Pd", "Sn", "Pd", "Pd", "Sn", "Pd", "Sn"], "cartesian_positions_angstrom": [[-1.063, 10.082, -15.531], [-2.809, 6.64, -15.3], [1.646, 9.947, -15.348], [-0.246, 2.514, -14.296], [1.476, 5.333, -14.133], [-0.097, 9.731, -12.906], [-2.968, 6.514, -12.745], [-0.222, 6.952, -12.657], [-1.977, 4.006, -12.715], [3.5, 6.239, -12.66], [1.753, 3.165, -12.612], [-0.011, 6.314, -10.698], [3.046, 6.29, -10.691], [-3.032, 6.271, -10.619], [-0.014, 9.506, -10.306], [-1.53, 3.377, -10.133], [1.51, 3.32, -10.047], [1.501, 8.503, -9.869], [-0.041, 2.354, -9.791], [-1.487, 8.499, -9.751], [1.505, 6.608, -9.516], [-1.527, 6.586, -9.497], [0.018, 0.436, -9.491], [-0.011, 10.796, -8.872], [1.508, 4.712, -8.82], [-1.504, 4.694, -8.804], [3.03, 6.742, -8.111], [0.005, 6.746, -8.096], [-3.047, 6.739, -8.066], [3.04, 4.851, -7.433], [-3.042, 4.847, -7.428], [-0.002, 4.869, -7.398], [1.524, 9.072, -7.097], [0.003, 2.952, -7.072], [-1.531, 9.081, -7.061], [-0.004, 8.094, -6.809], [3.041, 8.078, -6.804], [-3.042, 8.078, -6.777], [-1.525, 5.213, -6.253], [-0.003, 11.325, -6.268], [1.524, 5.217, -6.255], [3.04, 7.62, -5.025], [0.0, 7.627, -5.028], [-3.04, 7.61, -5.009], [-1.519, 4.751, -4.484], [0.0, 10.878, -4.484], [1.519, 4.751, -4.484], [-1.519, 9.885, -4.196], [0.0, 3.757, -4.196], [1.519, 9.885, -4.196], [-1.519, 7.976, -3.866], [0.0, 1.848, -3.866], [1.519, 7.976, -3.866], [-1.519, 6.085, -3.178], [0.0, 12.213, -3.178], [1.519, 6.085, -3.178], [3.038, 8.141, -2.462], [0.0, 8.141, -2.462], [-3.038, 8.141, -2.462], [3.038, 6.251, -1.775], [0.0, 6.251, -1.775], [-3.038, 6.251, -1.775], [3.038, 4.341, -1.445], [0.0, 4.341, -1.445], [-3.038, 4.341, -1.445], [-1.519, 3.348, -1.156], [0.0, 9.476, -1.156], [1.519, 3.348, -1.156], [-1.519, 6.604, -0.616], [0.0, 0.476, -0.616], [1.519, 6.604, -0.616], [-1.519, 2.88, 0.616], [0.0, 9.008, 0.616], [1.519, 2.88, 0.616], [-1.519, 6.136, 1.156], [0.0, 0.008, 1.156], [1.519, 6.136, 1.156], [3.038, 5.143, 1.445], [0.0, 5.143, 1.445], [-3.038, 5.143, 1.445], [-1.519, 9.361, 1.775], [0.0, 3.233, 1.775], [1.519, 9.361, 1.775], [-1.519, 7.471, 2.462], [0.0, 1.343, 2.462], [1.519, 7.471, 2.462], [-1.519, 3.399, 3.178], [0.0, 9.527, 3.178], [1.519, 3.399, 3.178], [3.038, 7.636, 3.866], [0.0, 7.636, 3.866], [-3.038, 7.636, 3.866], [3.038, 5.727, 4.196], [0.0, 5.727, 4.196], [-3.038, 5.727, 4.196], [-1.519, 4.734, 4.484], [0.0, 10.861, 4.484], [1.519, 4.734, 4.484], [-1.519, 7.986, 5.027], [-0.001, 1.865, 5.024], [1.521, 8.003, 5.008], [-1.516, 4.287, 6.267], [0.006, 10.398, 6.251], [1.514, 4.267, 6.254], [1.523, 7.534, 6.775], [-0.003, 1.406, 6.803], [-1.515, 7.517, 6.807], [0.012, 6.53, 7.059], [3.036, 6.532, 7.07], [-3.043, 6.539, 7.094], [3.04, 4.616, 7.396], [-3.034, 4.637, 7.425], [-0.001, 4.634, 7.431], [1.528, 8.873, 8.062], [-1.524, 8.866, 8.092], [0.009, 2.743, 8.108], [-0.015, 10.919, 8.8], [1.532, 4.772, 8.817], [-1.507, 4.817, 8.867], [-1.535, 2.921, 9.487], [0.009, 9.026, 9.491], [1.535, 2.877, 9.512], [-0.031, 7.114, 9.746], [3.08, 7.132, 9.786], [-3.02, 7.11, 9.863], [1.529, 6.165, 10.042], [0.011, 12.237, 10.127], [-1.504, 6.107, 10.301], [1.515, 9.344, 10.611], [-0.005, 3.195, 10.685], [-1.506, 9.298, 10.693], [1.291, 6.332, 12.607], [-0.452, 3.257, 12.655], [0.46, 11.614, 12.706], [-1.288, 8.661, 12.651], [1.458, 9.11, 12.735], [-1.42, 5.887, 12.894], [1.581, 4.163, 14.121], [3.296, 6.993, 14.281], [-3.151, 5.689, 15.332], [1.305, 9.0, 15.288], [0.61, 2.172, 15.705], [-1.264, 8.178, 15.899], [-0.44, 5.558, 15.513], [3.363, 4.89, 15.982], [1.496, 6.907, 16.971], [-1.358, 3.398, 17.188], [-3.24, 5.453, 18.032], [1.394, 2.079, 18.315], [-0.478, 8.156, 18.476], [0.543, 4.781, 18.521], [3.229, 4.733, 18.681], [3.305, 7.485, 18.965], [1.425, 9.537, 19.807], [-1.43, 6.024, 20.024], [1.258, 1.91, 21.016], [1.326, 4.751, 21.096], [-0.548, 10.75, 21.294]]}}, {"contact_face": "(111)", "contact_strains_percent": [4.9, 0.8], "area_angstrom2": 55.9, "formula": "Ga48O72Pd18Sn20", "electron_barrier_eV": 1.31, "hole_barrier_eV": 2.87, "interface_energy_J_per_m2": 1.4, "k_mesh": [4, 4, 1], "largest_force_eV_per_angstrom": 0.109, "relaxation_settled": true, "thickest_mixed_layer_angstrom": 0.0, "contact_atoms": 38, "contact_atoms_over_3.6_angstrom_from_the_semiconductors": 26, "structure_from_the_learned_potential": {"lattice_angstrom": [[4.557, 6.128, 0.0], [-4.557, 6.128, 0.0], [-1.673, 1.157, 36.828]], "species": ["Sn", "Sn", "Pd", "Pd", "Pd", "Pd", "Sn", "Pd", "Sn", "Sn", "Sn", "O", "O", "O", "Ga", "Ga", "Ga", "O", "O", "O", "Ga", "Ga", "Ga", "O", "O", "O", "O", "O", "O", "Ga", "Ga", "Ga", "O", "O", "O", "Ga", "Ga", "Ga", "O", "O", "O", "O", "O", "O", "Ga", "Ga", "Ga", "O", "O", "O", "Ga", "Ga", "Ga", "O", "O", "O", "O", "O", "O", "Ga", "Ga", "Ga", "O", "O", "O", "Ga", "Ga", "Ga", "O", "O", "O", "O", "O", "O", "Ga", "Ga", "Ga", "O", "O", "O", "Ga", "Ga", "Ga", "O", "O", "O", "O", "O", "O", "Ga", "Ga", "Ga", "O", "O", "O", "Ga", "Ga", "Ga", "O", "O", "O", "O", "O", "O", "Ga", "Ga", "Ga", "O", "O", "O", "Ga", "Ga", "Ga", "O", "O", "O", "O", "O", "O", "Ga", "Ga", "Ga", "O", "O", "O", "Ga", "Ga", "Ga", "O", "O", "O", "Sn", "Sn", "Sn", "Pd", "Sn", "Pd", "Pd", "Pd", "Pd", "Sn", "Sn", "Pd", "Sn", "Sn", "Pd", "Pd", "Sn", "Pd", "Sn", "Sn", "Pd", "Sn", "Pd", "Pd", "Sn", "Pd", "Sn"], "cartesian_positions_angstrom": [[-1.974, 6.28, -15.442], [-0.108, 9.695, -15.317], [-0.067, 0.296, -15.284], [0.072, 5.046, -14.114], [1.751, 7.657, -14.156], [-2.924, 6.44, -12.866], [1.74, 3.179, -12.855], [-0.027, 9.865, -12.705], [-1.925, 3.859, -12.665], [3.395, 6.133, -12.677], [-0.299, 7.163, -12.508], [-3.015, 6.28, -10.69], [-0.008, 6.31, -10.691], [3.046, 6.322, -10.689], [-0.004, 9.544, -10.226], [1.519, 3.332, -10.145], [-1.53, 3.353, -10.097], [-0.007, 2.362, -9.832], [-1.5, 8.506, -9.81], [1.491, 8.504, -9.808], [0.041, 0.445, -9.526], [-1.544, 6.585, -9.494], [1.513, 6.605, -9.494], [1.513, 4.705, -8.881], [-0.002, 10.826, -8.847], [-1.511, 4.697, -8.81], [3.036, 6.746, -8.117], [-0.002, 6.74, -8.101], [-3.039, 6.746, -8.09], [3.043, 4.855, -7.428], [-3.042, 4.852, -7.402], [-0.006, 4.858, -7.403], [-0.002, 2.946, -7.102], [-1.522, 9.078, -7.1], [1.522, 9.074, -7.091], [-0.002, 8.085, -6.8], [3.039, 8.072, -6.794], [-3.039, 8.086, -6.787], [-1.522, 5.224, -6.257], [-0.005, 11.345, -6.266], [1.523, 5.208, -6.274], [3.039, 7.603, -5.027], [-0.001, 7.61, -5.031], [-3.039, 7.608, -5.024], [-1.519, 4.751, -4.484], [0.0, 10.878, -4.484], [1.519, 4.751, -4.484], [-1.519, 9.885, -4.196], [0.0, 3.757, -4.196], [1.519, 9.885, -4.196], [-1.519, 7.976, -3.866], [0.0, 1.848, -3.866], [1.519, 7.976, -3.866], [-1.519, 6.085, -3.178], [0.0, 12.213, -3.178], [1.519, 6.085, -3.178], [3.038, 8.141, -2.462], [0.0, 8.141, -2.462], [-3.038, 8.141, -2.462], [3.038, 6.251, -1.775], [0.0, 6.251, -1.775], [-3.038, 6.251, -1.775], [3.038, 4.341, -1.445], [0.0, 4.341, -1.445], [-3.038, 4.341, -1.445], [-1.519, 3.348, -1.156], [0.0, 9.476, -1.156], [1.519, 3.348, -1.156], [-1.519, 6.604, -0.616], [0.0, 0.476, -0.616], [1.519, 6.604, -0.616], [-1.519, 2.88, 0.616], [0.0, 9.008, 0.616], [1.519, 2.88, 0.616], [-1.519, 6.136, 1.156], [0.0, 0.008, 1.156], [1.519, 6.136, 1.156], [3.038, 5.143, 1.445], [0.0, 5.143, 1.445], [-3.038, 5.143, 1.445], [-1.519, 9.361, 1.775], [0.0, 3.233, 1.775], [1.519, 9.361, 1.775], [-1.519, 7.471, 2.462], [0.0, 1.343, 2.462], [1.519, 7.471, 2.462], [-1.519, 3.399, 3.178], [0.0, 9.527, 3.178], [1.519, 3.399, 3.178], [3.038, 7.636, 3.866], [0.0, 7.636, 3.866], [-3.038, 7.636, 3.866], [3.038, 5.727, 4.196], [0.0, 5.727, 4.196], [-3.038, 5.727, 4.196], [-1.519, 4.734, 4.484], [0.0, 10.861, 4.484], [1.519, 4.734, 4.484], [-1.518, 8.006, 5.025], [0.001, 1.876, 5.031], [1.518, 8.011, 5.027], [-1.524, 4.278, 6.274], [0.004, 10.396, 6.266], [1.521, 4.262, 6.258], [-1.517, 7.527, 6.786], [1.52, 7.541, 6.794], [0.003, 1.399, 6.8], [3.036, 6.538, 7.09], [0.003, 6.538, 7.101], [-3.034, 6.535, 7.1], [0.004, 4.626, 7.403], [3.04, 4.632, 7.401], [-3.045, 4.63, 7.427], [-1.518, 8.867, 8.089], [0.002, 2.744, 8.1], [1.521, 8.868, 8.115], [1.509, 4.789, 8.81], [0.001, 10.915, 8.847], [-1.516, 4.78, 8.882], [-1.514, 2.879, 9.494], [1.542, 2.9, 9.494], [-0.042, 9.04, 9.525], [3.068, 7.109, 9.806], [0.005, 7.123, 9.829], [-3.059, 7.107, 9.813], [1.529, 6.135, 10.092], [-1.519, 6.154, 10.142], [0.003, 12.196, 10.226], [1.512, 9.289, 10.687], [0.009, 3.175, 10.69], [-1.542, 9.336, 10.688], [0.305, 2.315, 12.504], [1.163, 9.47, 12.674], [1.934, 5.621, 12.655], [0.03, 11.868, 12.702], [-1.731, 6.302, 12.853], [-1.635, 9.166, 12.864], [2.812, 7.95, 14.151], [-0.062, 4.434, 14.111], [0.07, 9.17, 15.287], [0.108, 12.033, 15.313], [0.994, 6.537, 15.575], [-1.718, 6.627, 15.591], [1.976, 3.187, 15.44], [-1.904, 3.865, 15.969], [-0.052, 1.948, 16.848], [2.84, 5.264, 17.206], [0.151, 9.372, 17.97], [0.077, 6.606, 18.166], [-2.609, 6.71, 18.225], [0.94, 3.916, 18.6], [-1.747, 4.018, 18.657], [2.737, 7.38, 18.855], [0.05, 11.487, 19.622], [-1.617, 8.676, 19.984], [0.236, 6.766, 20.852], [0.051, 4.002, 21.233], [-2.656, 4.093, 21.25]]}, "structure_relaxed_in_r2scan": {"lattice_angstrom": [[4.557, 6.128, 0.0], [-4.557, 6.128, 0.0], [-1.633, 1.059, 36.851]], "species": ["Sn", "Sn", "Pd", "Pd", "Pd", "Pd", "Sn", "Pd", "Sn", "Sn", "Sn", "O", "O", "O", "Ga", "Ga", "Ga", "O", "O", "O", "Ga", "Ga", "Ga", "O", "O", "O", "O", "O", "O", "Ga", "Ga", "Ga", "O", "O", "O", "Ga", "Ga", "Ga", "O", "O", "O", "O", "O", "O", "Ga", "Ga", "Ga", "O", "O", "O", "Ga", "Ga", "Ga", "O", "O", "O", "O", "O", "O", "Ga", "Ga", "Ga", "O", "O", "O", "Ga", "Ga", "Ga", "O", "O", "O", "O", "O", "O", "Ga", "Ga", "Ga", "O", "O", "O", "Ga", "Ga", "Ga", "O", "O", "O", "O", "O", "O", "Ga", "Ga", "Ga", "O", "O", "O", "Ga", "Ga", "Ga", "O", "O", "O", "O", "O", "O", "Ga", "Ga", "Ga", "O", "O", "O", "Ga", "Ga", "Ga", "O", "O", "O", "O", "O", "O", "Ga", "Ga", "Ga", "O", "O", "O", "Ga", "Ga", "Ga", "O", "O", "O", "Sn", "Sn", "Sn", "Pd", "Sn", "Pd", "Pd", "Pd", "Pd", "Sn", "Sn", "Pd", "Sn", "Sn", "Pd", "Pd", "Sn", "Pd", "Sn", "Sn", "Pd", "Sn", "Pd", "Pd", "Sn", "Pd", "Sn"], "cartesian_positions_angstrom": [[-2.041, 6.372, -15.425], [-0.139, 9.808, -15.333], [-0.122, 0.42, -15.326], [0.026, 5.111, -14.148], [1.768, 7.676, -14.13], [-2.924, 6.478, -12.865], [1.759, 3.234, -12.857], [-0.004, 9.831, -12.719], [-1.921, 3.889, -12.647], [3.402, 6.077, -12.669], [-0.285, 7.183, -12.474], [-3.015, 6.294, -10.68], [-0.009, 6.302, -10.675], [3.054, 6.326, -10.695], [0.016, 9.534, -10.223], [1.522, 3.328, -10.157], [-1.523, 3.349, -10.101], [-0.002, 2.363, -9.809], [-1.496, 8.505, -9.812], [1.506, 8.489, -9.791], [0.042, 0.447, -9.523], [-1.543, 6.586, -9.482], [1.519, 6.599, -9.486], [1.52, 4.7, -8.875], [0.004, 10.824, -8.84], [-1.51, 4.693, -8.801], [3.039, 6.744, -8.112], [0.001, 6.741, -8.091], [-3.035, 6.748, -8.082], [3.047, 4.855, -7.434], [-3.039, 4.855, -7.406], [-0.004, 4.86, -7.408], [-0.001, 2.95, -7.089], [-1.519, 9.081, -7.093], [1.524, 9.078, -7.079], [0.001, 8.09, -6.8], [3.04, 8.078, -6.798], [-3.037, 8.093, -6.788], [-1.52, 5.216, -6.253], [-0.002, 11.337, -6.262], [1.525, 5.197, -6.272], [3.039, 7.614, -5.026], [-0.0, 7.62, -5.027], [-3.038, 7.62, -5.022], [-1.519, 4.751, -4.484], [0.0, 10.878, -4.484], [1.519, 4.751, -4.484], [-1.519, 9.885, -4.196], [0.0, 3.757, -4.196], [1.519, 9.885, -4.196], [-1.519, 7.976, -3.866], [0.0, 1.848, -3.866], [1.519, 7.976, -3.866], [-1.519, 6.085, -3.178], [0.0, 12.213, -3.178], [1.519, 6.085, -3.178], [3.038, 8.141, -2.462], [0.0, 8.141, -2.462], [-3.038, 8.141, -2.462], [3.038, 6.251, -1.775], [0.0, 6.251, -1.775], [-3.038, 6.251, -1.775], [3.038, 4.341, -1.445], [0.0, 4.341, -1.445], [-3.038, 4.341, -1.445], [-1.519, 3.348, -1.156], [0.0, 9.476, -1.156], [1.519, 3.348, -1.156], [-1.519, 6.604, -0.616], [0.0, 0.476, -0.616], [1.519, 6.604, -0.616], [-1.519, 2.88, 0.616], [0.0, 9.008, 0.616], [1.519, 2.88, 0.616], [-1.519, 6.136, 1.156], [0.0, 0.008, 1.156], [1.519, 6.136, 1.156], [3.038, 5.143, 1.445], [0.0, 5.143, 1.445], [-3.038, 5.143, 1.445], [-1.519, 9.361, 1.775], [0.0, 3.233, 1.775], [1.519, 9.361, 1.775], [-1.519, 7.471, 2.462], [0.0, 1.343, 2.462], [1.519, 7.471, 2.462], [-1.519, 3.399, 3.178], [0.0, 9.527, 3.178], [1.519, 3.399, 3.178], [3.038, 7.636, 3.866], [0.0, 7.636, 3.866], [-3.038, 7.636, 3.866], [3.038, 5.727, 4.196], [0.0, 5.727, 4.196], [-3.038, 5.727, 4.196], [-1.519, 4.734, 4.484], [0.0, 10.861, 4.484], [1.519, 4.734, 4.484], [-1.519, 7.993, 5.022], [-0.0, 1.865, 5.026], [1.518, 7.998, 5.026], [-1.526, 4.288, 6.272], [0.002, 10.405, 6.263], [1.519, 4.269, 6.253], [-1.521, 7.522, 6.789], [1.516, 7.538, 6.798], [-0.002, 1.397, 6.8], [3.033, 6.537, 7.078], [0.0, 6.537, 7.089], [-3.039, 6.534, 7.093], [0.003, 4.627, 7.408], [3.038, 4.632, 7.405], [-3.048, 4.632, 7.433], [-1.524, 8.868, 8.083], [-0.002, 2.747, 8.09], [1.518, 8.872, 8.113], [1.509, 4.795, 8.8], [-0.006, 10.92, 8.84], [-1.522, 4.788, 8.874], [-1.521, 2.889, 9.485], [1.541, 2.902, 9.483], [-0.044, 9.042, 9.523], [3.049, 7.128, 9.79], [-0.001, 7.125, 9.807], [-3.064, 7.111, 9.812], [1.521, 6.14, 10.099], [-1.524, 6.16, 10.156], [-0.019, 12.21, 10.223], [1.501, 9.29, 10.695], [0.006, 3.188, 10.674], [-1.544, 9.322, 10.68], [0.278, 2.314, 12.476], [1.147, 9.549, 12.667], [1.913, 5.612, 12.648], [-0.005, 11.92, 12.72], [-1.768, 6.264, 12.855], [-1.642, 9.15, 12.866], [2.781, 7.955, 14.131], [-0.035, 4.391, 14.147], [0.113, 9.09, 15.326], [0.126, 11.961, 15.334], [1.01, 6.486, 15.567], [-1.698, 6.582, 15.633], [2.033, 3.141, 15.427], [-1.89, 3.834, 15.995], [0.02, 1.932, 16.805], [2.82, 5.219, 17.204], [0.13, 9.354, 18.024], [0.112, 6.613, 18.163], [-2.578, 6.686, 18.238], [0.931, 3.893, 18.613], [-1.759, 3.967, 18.686], [2.78, 7.354, 18.829], [0.092, 11.488, 19.648], [-1.666, 8.645, 20.045], [0.244, 6.739, 20.854], [0.052, 3.992, 21.215], [-2.657, 4.081, 21.281]]}}, {"contact_face": "(100)", "contact_strains_percent": [4.0, -5.9], "area_angstrom2": 74.5, "formula": "Ga64O96Pd27Sn30", "electron_barrier_eV": 1.31, "hole_barrier_eV": 2.88, "interface_energy_J_per_m2": 1.69, "rough_electron_barriers_at_the_semiconductors_upper_and_lower_faces_from_the_field_in_its_middle_eV": [1.11, 1.51], "k_mesh": [4, 2, 1], "largest_force_eV_per_angstrom": 0.111, "relaxation_settled": true, "thickest_mixed_layer_angstrom": 0.0, "contact_atoms": 57, "contact_atoms_over_3.6_angstrom_from_the_semiconductors": 42, "structure_from_the_learned_potential": {"lattice_angstrom": [[-6.077, 0.0, 0.0], [0.0, -12.256, 0.0], [1.197, 5.428, 38.135]], "species": ["Sn", "Sn", "Sn", "Pd", "Pd", "Pd", "Pd", "Pd", "Pd", "Sn", "Sn", "Pd", "Sn", "Sn", "Sn", "Pd", "Sn", "O", "O", "O", "O", "Ga", "Ga", "Ga", "Ga", "O", "O", "O", "Ga", "O", "Ga", "Ga", "Ga", "O", "O", "O", "O", "O", "O", "O", "O", "Ga", "Ga", "Ga", "Ga", "O", "O", "O", "O", "Ga", "Ga", "Ga", "Ga", "O", "O", "O", "O", "O", "O", "O", "O", "Ga", "Ga", "Ga", "Ga", "O", "O", "O", "O", "Ga", "Ga", "Ga", "Ga", "O", "O", "O", "O", "O", "O", "O", "O", "Ga", "Ga", "Ga", "Ga", "O", "O", "O", "O", "Ga", "Ga", "Ga", "Ga", "O", "O", "O", "O", "O", "O", "O", "O", "Ga", "Ga", "Ga", "Ga", "O", "O", "O", "O", "Ga", "Ga", "Ga", "Ga", "O", "O", "O", "O", "O", "O", "O", "O", "Ga", "Ga", "Ga", "Ga", "O", "O", "O", "O", "Ga", "Ga", "Ga", "Ga", "O", "O", "O", "O", "O", "O", "O", "O", "Ga", "Ga", "Ga", "Ga", "O", "O", "O", "O", "Ga", "Ga", "Ga", "Ga", "O", "O", "O", "O", "O", "O", "O", "O", "Ga", "Ga", "Ga", "Ga", "O", "O", "O", "O", "Ga", "Ga", "Ga", "Ga", "O", "O", "O", "O", "Pd", "Sn", "Sn", "Sn", "Sn", "Sn", "Sn", "Pd", "Pd", "Pd", "Pd", "Pd", "Pd", "Sn", "Sn", "Sn", "Sn", "Sn", "Sn", "Pd", "Pd", "Pd", "Pd", "Pd", "Pd", "Sn", "Sn", "Sn", "Sn", "Sn", "Sn", "Pd", "Pd", "Pd", "Pd", "Pd", "Pd", "Sn", "Sn", "Sn"], "cartesian_positions_angstrom": [[-3.034, -10.817, -15.656], [-2.96, -2.614, -15.655], [-3.022, -6.618, -15.616], [-5.514, -2.664, -14.832], [-1.755, -8.72, -14.587], [-5.592, -6.754, -14.479], [-5.554, -10.725, -14.41], [-1.656, -0.584, -14.461], [-1.701, -4.614, -14.287], [-4.042, -8.705, -13.231], [-4.342, -4.778, -13.217], [-3.243, -2.454, -12.851], [-4.295, -0.086, -12.705], [-0.647, -2.367, -12.567], [-1.477, -11.038, -12.503], [-0.364, -8.658, -12.284], [-1.377, -6.266, -12.226], [-2.887, -6.033, -10.755], [-4.533, -12.058, -10.689], [-1.462, -12.033, -10.69], [-0.09, -5.825, -10.688], [-3.068, -2.71, -10.337], [-4.634, -8.892, -10.27], [-1.463, -8.888, -10.087], [-0.03, -2.825, -10.048], [-3.049, -9.84, -9.972], [-4.545, -3.786, -9.892], [-1.604, -3.726, -9.764], [-4.526, -5.698, -9.617], [-6.046, -9.911, -9.609], [-3.018, -11.773, -9.49], [-6.046, -11.804, -9.47], [-1.527, -5.604, -9.358], [-4.566, -7.535, -8.939], [-3.036, -1.428, -8.906], [-6.063, -1.427, -8.826], [-1.512, -7.556, -8.789], [-3.066, -5.513, -8.114], [-4.53, -11.645, -8.095], [-1.535, -11.642, -8.095], [-6.071, -5.499, -8.088], [-1.526, -1.285, -7.42], [-3.041, -7.411, -7.421], [-4.544, -1.277, -7.417], [-6.08, -7.398, -7.409], [-3.042, -9.322, -7.152], [-4.56, -3.183, -7.124], [-1.514, -3.188, -7.087], [-6.08, -9.292, -7.029], [-3.044, -4.167, -6.801], [-4.562, -10.298, -6.794], [-1.521, -10.301, -6.786], [-6.069, -4.175, -6.772], [-4.553, -7.054, -6.28], [-3.035, -0.931, -6.272], [-1.531, -7.026, -6.258], [0.001, -0.919, -6.27], [-4.553, -10.779, -5.029], [-3.042, -4.642, -5.035], [-1.525, -10.781, -5.025], [0.004, -4.656, -5.018], [-4.557, -7.505, -4.484], [-3.038, -1.377, -4.484], [-1.519, -7.505, -4.484], [0.0, -1.377, -4.484], [-4.557, -2.371, -4.196], [-3.038, -8.498, -4.196], [-1.519, -2.371, -4.196], [0.0, -8.498, -4.196], [-4.557, -4.28, -3.866], [-3.038, -10.408, -3.866], [-1.519, -4.28, -3.866], [0.0, -10.408, -3.866], [-4.557, -6.171, -3.178], [-3.038, -0.043, -3.178], [-1.519, -6.171, -3.178], [0.0, -0.043, -3.178], [-4.557, -10.242, -2.462], [-3.038, -4.115, -2.462], [-1.519, -10.242, -2.462], [0.0, -4.115, -2.462], [-4.557, -12.133, -1.775], [-3.038, -6.005, -1.775], [-1.519, -12.133, -1.775], [0.0, -6.005, -1.775], [-4.557, -1.787, -1.445], [-3.038, -7.915, -1.445], [-1.519, -1.787, -1.445], [0.0, -7.915, -1.445], [-4.557, -8.908, -1.156], [-3.038, -2.78, -1.156], [-1.519, -8.908, -1.156], [0.0, -2.78, -1.156], [-4.557, -5.652, -0.616], [-3.038, -11.78, -0.616], [-1.519, -5.652, -0.616], [0.0, -11.78, -0.616], [-4.557, -9.376, 0.616], [-3.038, -3.248, 0.616], [-1.519, -9.376, 0.616], [0.0, -3.248, 0.616], [-4.557, -6.119, 1.156], [-3.038, -12.247, 1.156], [-1.519, -6.119, 1.156], [0.0, -12.247, 1.156], [-4.557, -0.985, 1.445], [-3.038, -7.113, 1.445], [-1.519, -0.985, 1.445], [0.0, -7.113, 1.445], [-4.557, -2.894, 1.775], [-3.038, -9.022, 1.775], [-1.519, -2.894, 1.775], [0.0, -9.022, 1.775], [-4.557, -4.785, 2.462], [-3.038, -10.913, 2.462], [-1.519, -4.785, 2.462], [0.0, -10.913, 2.462], [-4.557, -8.857, 3.178], [-3.038, -2.729, 3.178], [-1.519, -8.857, 3.178], [0.0, -2.729, 3.178], [-4.557, -10.747, 3.866], [-3.038, -4.619, 3.866], [-1.519, -10.747, 3.866], [0.0, -4.619, 3.866], [-4.557, -0.401, 4.196], [-3.038, -6.529, 4.196], [-1.519, -0.401, 4.196], [0.0, -6.529, 4.196], [-4.557, -7.522, 4.484], [-3.038, -1.394, 4.484], [-1.519, -7.522, 4.484], [0.0, -1.394, 4.484], [-4.556, -4.253, 5.035], [-3.038, -10.377, 5.028], [-1.519, -4.252, 5.035], [-0.001, -10.378, 5.037], [-4.549, -7.986, 6.266], [-3.041, -1.861, 6.26], [-1.521, -7.983, 6.268], [-0.004, -1.851, 6.28], [-3.038, -10.858, 6.784], [-1.512, -4.721, 6.798], [-4.557, -4.722, 6.799], [-6.077, -10.851, 6.802], [-4.561, -11.847, 7.094], [-6.073, -5.717, 7.102], [-1.517, -11.845, 7.109], [-3.034, -5.698, 7.169], [-4.561, -1.493, 7.404], [-1.524, -1.494, 7.406], [-6.072, -7.626, 7.402], [-3.035, -7.625, 7.418], [-4.551, -3.376, 8.108], [-1.538, -3.378, 8.111], [-3.029, -9.539, 8.114], [-6.074, -9.512, 8.122], [-3.046, -1.31, 8.801], [-4.553, -7.473, 8.825], [-1.508, -7.469, 8.835], [-0.008, -1.366, 8.924], [-3.058, -3.245, 9.378], [-4.54, -9.375, 9.504], [-1.495, -9.378, 9.509], [-0.028, -3.148, 9.648], [-0.007, -5.018, 9.773], [-4.596, -11.285, 9.794], [-1.461, -11.289, 9.835], [-3.057, -5.141, 10.0], [-3.032, -12.224, 10.066], [-1.482, -6.114, 10.136], [-4.616, -6.138, 10.153], [-6.061, -0.053, 10.291], [-3.008, -9.102, 10.688], [-1.695, -2.888, 10.75], [-4.453, -2.884, 10.762], [-6.049, -9.185, 10.776], [-0.01, -7.219, 11.818], [-3.066, -7.703, 12.251], [-3.074, -3.161, 12.314], [-3.112, -11.611, 12.635], [-6.004, -1.061, 12.898], [-6.011, -9.702, 12.978], [-0.022, -5.179, 13.298], [-3.497, -5.133, 14.187], [-3.553, -9.484, 14.253], [-3.564, -1.355, 14.325], [-1.221, -3.084, 14.308], [-1.282, -7.488, 14.374], [-1.273, -11.514, 14.51], [-4.775, -7.331, 15.377], [-4.81, -11.536, 15.558], [-4.863, -3.289, 15.576], [-1.77, -1.28, 16.329], [-1.751, -5.345, 16.185], [-1.768, -9.409, 16.269], [-4.325, -1.26, 17.411], [-4.317, -5.367, 17.325], [-4.331, -9.41, 17.313], [-0.516, -3.352, 17.562], [-0.468, -7.366, 17.456], [-0.537, -11.464, 17.549], [-3.053, -3.332, 18.611], [-3.025, -7.398, 18.572], [-3.078, -11.448, 18.622], [-6.116, -1.271, 19.394], [-6.087, -5.378, 19.371], [-6.088, -9.41, 19.358], [-3.53, -1.275, 20.45], [-3.533, -5.355, 20.423], [-3.563, -9.426, 20.434], [-1.284, -3.321, 20.637], [-1.295, -7.405, 20.626], [-1.292, -11.454, 20.634], [-4.752, -3.329, 21.718], [-4.775, -7.326, 21.728], [-4.842, -11.553, 21.722]]}, "structure_relaxed_in_r2scan": {"lattice_angstrom": [[-6.077, 0.0, 0.0], [0.0, -12.256, 0.0], [1.203, 5.496, 38.059]], "species": ["Sn", "Sn", "Sn", "Pd", "Pd", "Pd", "Pd", "Pd", "Pd", "Sn", "Sn", "Pd", "Sn", "Sn", "Sn", "Pd", "Sn", "O", "O", "O", "O", "Ga", "Ga", "Ga", "Ga", "O", "O", "O", "Ga", "O", "Ga", "Ga", "Ga", "O", "O", "O", "O", "O", "O", "O", "O", "Ga", "Ga", "Ga", "Ga", "O", "O", "O", "O", "Ga", "Ga", "Ga", "Ga", "O", "O", "O", "O", "O", "O", "O", "O", "Ga", "Ga", "Ga", "Ga", "O", "O", "O", "O", "Ga", "Ga", "Ga", "Ga", "O", "O", "O", "O", "O", "O", "O", "O", "Ga", "Ga", "Ga", "Ga", "O", "O", "O", "O", "Ga", "Ga", "Ga", "Ga", "O", "O", "O", "O", "O", "O", "O", "O", "Ga", "Ga", "Ga", "Ga", "O", "O", "O", "O", "Ga", "Ga", "Ga", "Ga", "O", "O", "O", "O", "O", "O", "O", "O", "Ga", "Ga", "Ga", "Ga", "O", "O", "O", "O", "Ga", "Ga", "Ga", "Ga", "O", "O", "O", "O", "O", "O", "O", "O", "Ga", "Ga", "Ga", "Ga", "O", "O", "O", "O", "Ga", "Ga", "Ga", "Ga", "O", "O", "O", "O", "O", "O", "O", "O", "Ga", "Ga", "Ga", "Ga", "O", "O", "O", "O", "Ga", "Ga", "Ga", "Ga", "O", "O", "O", "O", "Pd", "Sn", "Sn", "Sn", "Sn", "Sn", "Sn", "Pd", "Pd", "Pd", "Pd", "Pd", "Pd", "Sn", "Sn", "Sn", "Sn", "Sn", "Sn", "Pd", "Pd", "Pd", "Pd", "Pd", "Pd", "Sn", "Sn", "Sn", "Sn", "Sn", "Sn", "Pd", "Pd", "Pd", "Pd", "Pd", "Pd", "Sn", "Sn", "Sn"], "cartesian_positions_angstrom": [[-3.057, -10.888, -15.667], [-2.991, -2.643, -15.651], [-3.003, -6.629, -15.616], [-5.521, -2.689, -14.714], [-1.73, -8.762, -14.605], [-5.624, -6.771, -14.49], [-5.647, -10.804, -14.426], [-1.67, -0.623, -14.418], [-1.701, -4.618, -14.226], [-4.072, -8.816, -13.406], [-4.331, -4.816, -13.285], [-3.265, -2.495, -12.854], [-4.303, -0.111, -12.716], [-0.708, -2.314, -12.497], [-1.55, -10.981, -12.521], [-0.269, -8.679, -12.267], [-1.364, -6.346, -12.187], [-2.884, -6.01, -10.738], [-4.529, -12.058, -10.687], [-1.459, -12.019, -10.706], [-0.088, -5.774, -10.675], [-3.047, -2.715, -10.325], [-4.649, -8.892, -10.269], [-1.457, -8.859, -10.108], [-0.011, -2.816, -10.047], [-3.049, -9.825, -9.97], [-4.529, -3.773, -9.845], [-1.586, -3.706, -9.697], [-4.521, -5.687, -9.623], [-6.058, -9.911, -9.583], [-3.012, -11.763, -9.5], [-6.045, -11.795, -9.485], [-1.521, -5.58, -9.343], [-4.564, -7.524, -8.919], [-3.026, -1.414, -8.885], [-6.059, -1.415, -8.804], [-1.509, -7.544, -8.768], [-3.062, -5.503, -8.092], [-4.522, -11.632, -8.092], [-1.537, -11.63, -8.09], [-6.072, -5.487, -8.064], [-1.524, -1.267, -7.428], [-3.039, -7.396, -7.427], [-4.541, -1.256, -7.424], [-6.077, -7.382, -7.414], [-3.04, -9.305, -7.124], [-4.558, -3.16, -7.086], [-1.514, -3.164, -7.041], [-6.076, -9.277, -7.004], [-3.043, -4.151, -6.801], [-4.56, -10.288, -6.8], [-1.516, -10.288, -6.794], [-6.068, -4.155, -6.772], [-4.551, -7.052, -6.269], [-3.034, -0.921, -6.26], [-1.528, -7.024, -6.245], [0.004, -0.905, -6.257], [-4.552, -10.761, -5.022], [-3.042, -4.629, -5.024], [-1.524, -10.761, -5.019], [0.005, -4.64, -5.008], [-4.557, -7.505, -4.484], [-3.038, -1.377, -4.484], [-1.519, -7.505, -4.484], [0.0, -1.377, -4.484], [-4.557, -2.371, -4.196], [-3.038, -8.498, -4.196], [-1.519, -2.371, -4.196], [0.0, -8.498, -4.196], [-4.557, -4.28, -3.866], [-3.038, -10.408, -3.866], [-1.519, -4.28, -3.866], [0.0, -10.408, -3.866], [-4.557, -6.171, -3.178], [-3.038, -0.043, -3.178], [-1.519, -6.171, -3.178], [0.0, -0.043, -3.178], [-4.557, -10.242, -2.462], [-3.038, -4.115, -2.462], [-1.519, -10.242, -2.462], [0.0, -4.115, -2.462], [-4.557, -12.133, -1.775], [-3.038, -6.005, -1.775], [-1.519, -12.133, -1.775], [0.0, -6.005, -1.775], [-4.557, -1.787, -1.445], [-3.038, -7.915, -1.445], [-1.519, -1.787, -1.445], [0.0, -7.915, -1.445], [-4.557, -8.908, -1.156], [-3.038, -2.78, -1.156], [-1.519, -8.908, -1.156], [0.0, -2.78, -1.156], [-4.557, -5.652, -0.616], [-3.038, -11.78, -0.616], [-1.519, -5.652, -0.616], [0.0, -11.78, -0.616], [-4.557, -9.376, 0.616], [-3.038, -3.248, 0.616], [-1.519, -9.376, 0.616], [0.0, -3.248, 0.616], [-4.557, -6.119, 1.156], [-3.038, -12.247, 1.156], [-1.519, -6.119, 1.156], [0.0, -12.247, 1.156], [-4.557, -0.985, 1.445], [-3.038, -7.113, 1.445], [-1.519, -0.985, 1.445], [0.0, -7.113, 1.445], [-4.557, -2.894, 1.775], [-3.038, -9.022, 1.775], [-1.519, -2.894, 1.775], [0.0, -9.022, 1.775], [-4.557, -4.785, 2.462], [-3.038, -10.913, 2.462], [-1.519, -4.785, 2.462], [0.0, -10.913, 2.462], [-4.557, -8.857, 3.178], [-3.038, -2.729, 3.178], [-1.519, -8.857, 3.178], [0.0, -2.729, 3.178], [-4.557, -10.747, 3.866], [-3.038, -4.619, 3.866], [-1.519, -10.747, 3.866], [0.0, -4.619, 3.866], [-4.557, -0.401, 4.196], [-3.038, -6.529, 4.196], [-1.519, -0.401, 4.196], [0.0, -6.529, 4.196], [-4.557, -7.522, 4.484], [-3.038, -1.394, 4.484], [-1.519, -7.522, 4.484], [0.0, -1.394, 4.484], [-4.556, -4.271, 5.026], [-3.038, -10.398, 5.021], [-1.519, -4.27, 5.025], [-0.0, -10.396, 5.029], [-4.547, -7.996, 6.256], [-3.039, -1.859, 6.25], [-1.517, -7.996, 6.255], [-0.002, -1.856, 6.268], [-3.039, -10.878, 6.789], [-1.511, -4.739, 6.799], [-4.554, -4.741, 6.8], [-6.077, -10.867, 6.807], [-4.562, -11.866, 7.069], [-6.071, -5.738, 7.068], [-1.515, -11.864, 7.082], [-3.032, -5.727, 7.126], [-4.559, -1.511, 7.415], [-1.521, -1.513, 7.416], [-6.068, -7.645, 7.413], [-3.03, -7.651, 7.429], [-4.534, -3.39, 8.084], [-1.544, -3.393, 8.088], [-3.025, -9.557, 8.106], [-6.066, -9.529, 8.114], [-3.041, -1.314, 8.789], [-4.551, -7.492, 8.818], [-1.501, -7.486, 8.813], [-0.0, -1.391, 8.899], [-3.056, -3.261, 9.366], [-4.534, -9.4, 9.509], [-1.479, -9.404, 9.509], [-0.026, -3.164, 9.671], [0.001, -5.028, 9.744], [-4.586, -11.306, 9.777], [-1.436, -11.31, 9.812], [-3.05, -5.165, 9.954], [-3.012, -12.235, 10.09], [-1.469, -6.127, 10.138], [-4.618, -6.152, 10.17], [-6.045, -0.088, 10.3], [-2.991, -9.124, 10.674], [-1.7, -2.905, 10.727], [-4.441, -2.907, 10.744], [-6.042, -9.206, 10.777], [-0.04, -7.243, 11.835], [-3.047, -7.728, 12.248], [-3.064, -3.18, 12.312], [-3.146, -11.596, 12.648], [-6.014, -1.063, 12.913], [-6.021, -9.682, 13.009], [0.03, -5.206, 13.315], [-3.503, -5.129, 14.251], [-3.592, -9.446, 14.242], [-3.588, -1.343, 14.303], [-1.242, -3.124, 14.307], [-1.329, -7.466, 14.38], [-1.268, -11.507, 14.472], [-4.805, -7.286, 15.391], [-4.822, -11.525, 15.539], [-4.889, -3.261, 15.593], [-1.796, -1.28, 16.309], [-1.76, -5.306, 16.239], [-1.796, -9.405, 16.255], [-4.336, -1.242, 17.384], [-4.335, -5.322, 17.333], [-4.354, -9.388, 17.244], [-0.524, -3.303, 17.588], [-0.492, -7.355, 17.424], [-0.556, -11.47, 17.484], [-3.06, -3.283, 18.613], [-3.048, -7.38, 18.537], [-3.094, -11.416, 18.583], [-6.112, -1.204, 19.379], [-6.116, -5.364, 19.351], [-6.079, -9.412, 19.296], [-3.535, -1.206, 20.42], [-3.558, -5.336, 20.368], [-3.56, -9.4, 20.401], [-1.279, -3.284, 20.612], [-1.305, -7.418, 20.561], [-1.315, -11.398, 20.578], [-4.741, -3.284, 21.628], [-4.816, -7.347, 21.644], [-4.87, -11.47, 21.67]]}}], "notes_on_the_results": {"notes": ["the search could add or remove atoms at the chemical potentials given, as if from a reservoir, and the interface energy includes what that gained; had the two crystals been their only source, with pure elements left over, the same cells would give 1.62 J/m², or less if those elements reacted in turn", "the valence edge is the highest level on the k-mesh, without spin–orbit coupling, so the gap and the hole barrier may be a little over this method's converged values"]}, "run_times": ["structure search with the learned potential PET-MAD, 8 runs (158 to 226 atoms): 609 to 894 s each on 16 vCPUs (AMD EPYC, Intel Xeon).", "r²SCAN relaxation, 4 runs (158 to 224 atoms): 305 to 1,043 s each on 16 vCPUs (Intel Xeon).", "r²SCAN single point (224 atoms): 1,300 s on 16 vCPUs (Intel Xeon).", "r²SCAN single point, 3 runs (158 to 217 atoms): 230 to 537 s each on 16 vCPUs (Intel Xeon)."]}